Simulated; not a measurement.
{"formula": "SrRuIrGa2", "space_group": "I-4m2", "property": "orbital make-up of the electronic states", "method": {"name": "r²SCAN, with Löwdin's projections of the states", "program": "our DFT code", "known_error": "In our tests on 61 crystals, our DFT code and VASP agreed within 0.05 eV on a centre and 1 point on a share nine times in ten, but another choice of orbitals often changes a share by 10 to 60% of itself, and typically moves a centre by 0.1 eV, or by 0.3 for an early metal's d and 0.7 for a metal's p."}, "notes": ["Our DFT code projects the states on free atoms' orbitals, made orthogonal by Löwdin's method, and our own script averages over energy, so counts and shares are approximate.", "A shell's centre is the mean energy of the middle 80% of its filled states, over all its element's atoms, and its marks are the means around their 10% and 90% points. Its count includes its share of the bonds, so a formally empty shell has one too.", "Energies are from the Fermi level, and states are counted down to −12 eV, or −17 for Ga 4s and Ga 4p. A shell may have gaps between its marks, so its centre is a mean and needn't be a level. Weight in a distant band can pull a mark far out, and the centre too.", "Densities of states are of both spins, and are converged to about 5%, except beside narrow peaks and in dips. Those at the Fermi level are averaged over about 0.1 eV, so beside a steep edge they take in its tail.", "The rest of the states lies in shells that aren't named, such as most elements' outer s, or in no orbital, as between the atoms. Most metals' empty p shells aren't projected on, so their neighbours' counts and shares take in part of that weight.", "The empty d shell of Sr is projected on for the shares, and not for the counts.", "The d shell of Sr is wide enough to take in part of the neighbours' states, so its weight at the Fermi level can be too high.", "These states are calculated without spin–orbit coupling, which would split Ir 5d."], "values": {"filled_shells": {"Ru 4d": {"electrons_per_atom": 7.6, "centre_eV": -1.46, "lower_mark_eV": -3.8, "upper_mark_eV": -0.3}, "Ir 5d": {"electrons_per_atom": 8.2, "centre_eV": -2.14, "lower_mark_eV": -4.0, "upper_mark_eV": -0.5}, "Ga 4s": {"electrons_per_atom": 1.2, "centre_eV": -6.51, "lower_mark_eV": -8.0, "upper_mark_eV": -2.5}, "Ga 4p": {"electrons_per_atom": 2.3, "centre_eV": -2.5, "lower_mark_eV": -5.2, "upper_mark_eV": -0.6}}, "states_at_the_fermi_level_per_eV_per_atom": 0.56, "mean_states_per_eV_per_atom_in_ranges_from_the_fermi_level": {"−1.5 to 0 eV": 1.16, "−0.3 to 0 eV": 1.08, "0 to 0.3 eV": 0.4, "0 to 1.5 eV": 0.36}, "shares_at_the_fermi_level_percent": {"Ru 4d": 48, "Ir 5d": 23, "Ga 4p": 18, "Sr 4d": 4, "Ga 4s": 2, "the rest": 4}, "states_at_the_fermi_level_per_eV_per_atom_of_its_element": {"Sr 4d": 0.12, "Ru 4d": 1.35, "Ir 5d": 0.66, "Ga 4s": 0.03, "Ga 4p": 0.25}}, "structure": {"cell": {"a": 4.292, "c": 10.423}, "sites": [["Sr", "2a", 0, 0, 0], ["Ru", "2c", 0, 0.5, 0.25], ["Ir", "2d", 0, 0.5, 0.75], ["Ga", "4e", 0, 0, 0.3675]], "relaxed_in": "r²SCAN", "starting_structure": "a calculated one from the Alexandria database"}, "ground_state": {"method": "r²SCAN", "program": "our DFT code", "energy_above_hull_meV_per_atom": 64, "magnetic_order": "none"}, "notes_on_the_results": {"notes": ["Within 1.5 eV of the Fermi level the density of states, per eV and atom and averaged over about 0.1 eV, is highest (1.40) at −1.40 eV. Within 1.5 eV of the Fermi level it is lowest (0.23) at +0.40 eV."]}, "run_times": {"this_property": ["Our DFT code, r²SCAN single point with density of states, 2 runs (5 atoms, 9×9×9 k-mesh, 17×17×17 k-mesh for the density of states): 79 to 80 s each on 4 vCPUs (Intel Xeon).", "Of these, the runs added for the analysis of the shells (methods run: r²SCAN) used 5.3 vCPU-minutes.", "Of these, the runs added for the analysis of the Fermi level (methods run: r²SCAN) used 5.3 vCPU-minutes.", "A calculation may also rest on runs that weren't added for it."]}}